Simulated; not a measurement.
{"material": "amorphous Si₉₃Al₇ oxynitride with 48% N", "nominal_atomic_percent": {"Al": 2.71, "N": 29.43, "O": 31.88, "Si": 35.98}, "how_its_cells_were_made": "The learned potential PET-MAD-S 1.6 cooled 6 melts of about 97 atoms (starting temperature 3900 to 4300 K) at 86 to 94 K/ps, with its pressure corrected to DFT's, to 45% of their starting temperature, and then to 300 K in a few ps. VASP, in r²SCAN+rVV10 without spin, then relaxed each glass's atoms and volume at 0 K. Springs kept the hot anions from pairing. So fast a quench leaves more disorder than a real glass has, and the composition may really crystallise or unmix.", "cells": 6, "density": {"method": "The volume that VASP's r²SCAN+rVV10 gave after the learned potential's quench.", "known_error": "It was 4% from the measured density (root mean square) in 45 oxide glasses and dense films.", "g_per_cm3": 2.71}, "thermal_conductivity": {"method": "Calculated by the harmonic theory of Allen and Feldman, in r²SCAN+rVV10 without spin, by our plane-wave PAW DFT code. That relaxed each cell's atoms again at its volume, to 0.003 eV/Å, and found its force constants by perturbation theory, at 500 eV and Γ. They were interpolated to 4×4×4 wavevectors, with the long-ranged forces of the Born charges. A mode's diffusivity sums its couplings to the others by the heat flux, and we gave that sum's delta function a Gaussian's standard deviation of 1.7 to 1.8 meV, which is four spacings of the lower half of the modes. The modes have Bose–Einstein statistics, and the structure is frozen at every temperature. Anharmonicity, the long free paths of sound waves, any electrons' heat and a film's interfaces are left out.", "known_error": "It usually reads low, and it failed its check on films. For about 55 bulk oxide glasses at room temperature, it gave a median 0.8 of the measured value, and 0.65 to 1.1 for eight in ten. About a quarter of those were measured as diffusivities, which we multiplied by our own heat capacities. For 19 oxide and nitride films the median was 0.8 too, but that range was 0.5 to 1.6, and it predicted the changes between one laboratory's films no better than assuming none. In–Zn and In–Ga–Zn oxides read 0.45 to 0.75, and no oxide of Hf or Zr could be checked. Other temperatures are nearly unchecked, and the cold values can be much lower still, as Si₃N₄'s was at 100 K.", "numerical_tests": "In tests on three to fourteen oxide cells each, other k-points, a higher cutoff or HSE06 moved the value at 300 K by under 2%. Twice the atoms moved Al₂O₃'s by 2%, and SiO₂'s by −1 ± 8%. VASP's force constants, with our own sum, agreed within 3% in two cells.", "cautions": ["Some of these results are doubtful; see the notes after them."], "at_300_k_w_per_m_k": 1.12, "its_standard_error_over_the_cells": 0.03, "by_cell_at_300_k_w_per_m_k": {"1": 1.1, "2": 1.0, "3": 1.18, "4": 1.13, "5": 1.23, "6": 1.06}, "thermal_diffusivity_at_300_k_mm2_per_s": 0.578, "by_temperature_w_per_m_k": {"100 K": 0.446, "150 K": 0.69, "200 K": 0.874, "250 K": 1.01, "300 K": 1.12, "400 K": 1.26, "500 K": 1.35, "600 K": 1.41}, "notes_on_the_results": {"cautions": ["In cells 3 and 6, halving or doubling the Gaussian changes the value at 100 K by 12 to 14%."]}}, "minimum_thermal_conductivity": {"method": "Cahill and Pohl's formula, for comparison, with the speeds of sound from Voigt's averages of VASP's r²SCAN+rVV10 elastic constants. For those a learned potential proposed how the ions follow a strain.", "known_error": "For about 75 oxides and nitrides, the value at 300 K was a median 1.0 times the measured one, and 0.7 to 1.6 for eight in ten. Such cells' Young's moduli average about a fifth under the measured ones, so the speeds are probably a tenth low.", "longitudinal_and_transverse_speeds_km_per_s": [8.2, 4.76], "at_300_k_w_per_m_k": 1.4, "at_high_temperature_w_per_m_k": 1.9}, "thermodynamics": {"method": "Our harmonic sums over the same r²SCAN+rVV10 modes of our DFT code, at constant volume.", "known_error": "They weren't checked against measurements. They leave out anharmonicity, expansion, the glass transition and the configurational entropy.", "heat_capacity_j_per_g_k": {"100 K": 0.204, "150 K": 0.357, "200 K": 0.494, "250 K": 0.612, "300 K": 0.712, "400 K": 0.864, "500 K": 0.965, "600 K": 1.03}, "vibrational_entropy_at_300_k_j_per_k_and_mole_of_atoms": 11.7, "zero_point_energy_mev_per_atom": 107.0}, "vibrations": {"method": "Our sums over the same harmonic r²SCAN+rVV10 modes and Allen–Feldman diffusivities of our DFT code, with the cells pooled. A participation ratio is 1 where all atoms share a mode's energy equally.", "known_error": "They weren't checked against measurements. In four cells of various glasses, VASP's wavenumbers agreed within about 5 cm⁻¹ (root mean square). So small a cell describes the lowest band poorly, and overstates a localised mode's participation ratio.", "columns": ["per cent of the modes", "their mean diffusivity in mm²/s", "per cent of the conductivity at 300 K", "their mean participation ratio at Γ", "per cent of the infrared intensity at Γ, by the Born charges of every cell"], "by_wavenumber_per_cm": {"0 to 100": [2.1, 1.467, 9.4, 0.32, 0.1], "100 to 200": [9.6, 0.817, 22.5, 0.45, 0.5], "200 to 300": [12.4, 0.679, 22.5, 0.47, 1.4], "300 to 400": [13.3, 0.593, 19.0, 0.5, 3.8], "400 to 500": [11.5, 0.462, 11.2, 0.47, 7.5], "500 to 600": [7.3, 0.409, 5.3, 0.41, 4.8], "600 to 700": [7.2, 0.399, 4.1, 0.36, 5.7], "700 to 800": [8.6, 0.25, 2.5, 0.29, 10.5], "800 to 900": [7.2, 0.201, 1.3, 0.22, 17.4], "900 to 1000": [7.2, 0.189, 0.9, 0.18, 21.7], "1000 to 1100": [7.1, 0.248, 0.9, 0.2, 15.5], "1100 to 1200": [4.3, 0.258, 0.4, 0.13, 7.0], "1200 to 1300": [1.8, 0.125, 0.1, 0.05, 3.2], "1300 to 1400": [0.3, 0.048, 0.0, 0.02, 0.9]}}, "dielectric_response": {"method": "Perturbation theory in r²SCAN+rVV10 by our DFT code, on a shifted 2×2×2 mesh, with the ions' part from the harmonic modes at Γ. One soft mode can dominate that part in a cell, so these are medians over every cell.", "known_error": "These weren't themselves checked against measurements. In 356 oxide cells both constants were a median 2% above those of a method in VASP, whose static constant erred by about 25% against measured oxides. That one was 1.6 to 1.8 times too high for five of nine films with much La or Zr, and only 0.4 to 0.6 of the four highest measured constants, those of Nb₂O₅, SrTa₂O₆, LaLuO₃ and a bismuth borate.", "electronic_dielectric_constant": 3.07, "static_dielectric_constant": 6.23, "mean_born_charges_e": {"Al": 2.75, "N": -2.18, "O": -1.84, "Si": 3.21}}, "run_times": ["r²SCAN+rVV10 relaxation, perturbation theory with a field and Allen–Feldman sums in our DFT code, 6 runs (96 to 98 atoms): 349 to 444 s each on 16 vCPUs (AMD EPYC)."]}